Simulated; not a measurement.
{"film": "amorphous In–Ga oxide (In:Ga = 1:5)", "defect": "an oxygen vacancy", "series": "Oxygen vacancies in amorphous In–Ga oxide (In:Ga = 1:5), from site to site", "method": "Plane-wave PAW DFT in our DFT code, at the one k-point (¼, ¼, ¼) and at the film's own fixed lattice. r²SCAN found the structures, with the middle of a smooth cutoff at 330 eV in the searches and then at 540 eV. HSE06, DD-PBE0 and HISS are single points at those structures, at 510 eV. DD-PBE0 has 1/ε∞ = 0.298 of exact exchange, by the film's calculated ε∞, and HISS is a double range-separated hybrid. An even number of electrons was relaxed without spin, and then tested for a lower magnetic state in r²SCAN, but in the hybrids only at saddles with a narrow gap. \"HSE06, relaxed\" is no single point, but has each structure converged again in HSE06. At each charge DFT relaxed starting structures about the site, and for a full shell that stayed there a learned potential proposed more. The lowest form at the site was taken, which needn't be the lowest in the cell. Where hops were searched, it then settled, step by step, into any lower minimum that it reaches with its electrons kept, either over less than 0.2 eV or, if that minimum is no hop away, by a way no higher than its lowest hop. Values are for the settled form unless they say otherwise. A vacancy lies at that O site of the perfect film which is left over when all O are matched to those by the least movement, so it can move while trapped electrons stay on some of the same metals. An ionised one often settles at another site, and its main level then includes that move. Annealing, which wasn't done, would let an ionised one find lower sites and the glass close up further about it, and so raise its levels. A formation energy has the Fermi level at the conduction edge, counts O from ½O₂ and H from ½H₂ at rest, and has Kumagai and Oba's correction for a charge's images. A level (q/q′) is the Fermi level at which those charges tie. Levels are counted from the same method's conduction edge in the perfect cell, with its atoms at rest, so a negative one is in the gap and a positive one in the band. That edge is at Γ, from a 2×2×2 mesh. Electrons that spread over more than a quarter of the atoms are the band's, and give no value. Atoms' shares and charges, lengths and harmonic wavenumbers are r²SCAN's. A free energy adds the ideal gas and three modes for each atom that comes or goes, and no other change in the film's vibrations or edges. To see whether the glass itself had relaxed, each full shell's form was undone, with any missing O put back in the best of up to 25 holes. A form one hop away wasn't, and may include such a gain. It's the end of one of the lowest few hops, and others may end lower. In, Ga and Zn count as bonded to O within 2.65, 2.35 and 2.5 Å, and to H within 2.45, 2.2 and 2.25. A bond to O is broken or made if it passes that by 0.15 Å on both sides. Coordinates are in Å from the O, the vacant site, the H or the middle of two H.", "film's_making": "The film is modelled by 8 cubic, periodic and stoichiometric cells of 180 atoms, with no surface and no hydrogen of their own. A learned potential cooled each from a melt, at 10 K/ps from 1,900 to 700 K, at no pressure. r²SCAN relaxed the cells to zero pressure, though a cube keeps a shear stress of about 1 GPa, and aged them: it put a vacancy (neutral, and +2) or a proton at each O, or a hydride beside each metal atom, relaxed, undid that and relaxed again, and kept any form that was over 0.04 eV lower with no O–O or metal–metal bond. A wider search can still find lower ones. A sputtered or ALD film isn't made so, and its structure may differ.", "known_errors": "At 34 sites r²SCAN's search was repeated with twice the effort and another seed. Of their 60 forms, 49 kept their energy within 0.05 eV. Seven came out lower, by up to 0.4 eV (about 30% of r²SCAN's gap), and four higher, by up to 0.75. Forms in five compositions were relaxed again in cells eight times as large, in r²SCAN at the lower cutoff and with no new search. Some bare vacancies then gave their electrons to the band, and fell by 0.4 to 1.5 eV (30% of r²SCAN's gap or more), so the small cell can hold forms that a film wouldn't. They were all three neutral ones whose filled level lay within 0.3 eV of the conduction edge, three of 13 from there to 0.7, and seven of nine at +1 within 0.6, but none of 13 deeper forms. With electrons kept at the defect, 39 levels moved by 0.05 eV (root mean square; 4% of that gap), and 81 formation energies by 0.06, but 20 others, in which more than five atoms move over 0.5 Å, by 0.18 (15%). At the same structures, 16 r²SCAN levels differed in VASP by 0.04 eV, and 40 formation energies by 0.07 (root mean squares; 3 and 5% of the gap). From each method's conduction edge, 29 levels lay on average 0.57 eV higher in r²SCAN than in the RPA with G₀W₀'s edge, and 0.40 higher in HSE06 (19 and 14% of G₀W₀'s gap). DD-PBE0's and HISS's differed from the RPA's by 2 and 5% of it (root mean squares), though their gaps are 17% wider. Where the ionised vacancy barely stays at its site, how far it settles depends on the search. ", "lab_check": "We found no measured thermodynamic level or formation energy of this defect in an amorphous film, so those and their trends with composition are unchecked. In crystalline ZnO, each method makes the vacancy deep, with no stable +1 charge, as is observed. Its filled level's depth there was 32% (1.0 eV) less than its absorption peak's energy in HSE06, which misses our bar of 0.8 eV, and 9 to 11% less in DD-PBE0 and HISS. With no bar set, 53 neutral vacancies' filled levels in amorphous InGaZnO₄ were compared with the mean optical depths of states in two sorts of transistor, which were put down to vacancies only by comparison with DFT. On average HSE06's were 17 and 31% too shallow, DD-PBE0's 36 and 13% too deep, and HISS's within 15%. HSE06's gap of amorphous InGaZnO₄ is 21% under measured ones, and DD-PBE0's and HISS's are 8 to 9% over.", "cell": {"atoms": "In12 Ga60 O108", "side_Å": 12.96, "film's_density_g/cm³": 5.5}, "site": "cell 5, site 119 (InGa2), an O that was chosen at random, apart from its cell's others", "that_O_in_the_perfect_film": {"its_metals_(and_how_many_O_each_has)": "Ga at 1.83 Å (4 O), Ga at 1.85 Å (4 O), In at 2.13 Å (6 O)", "Bader_charge_e": -1.29, "electron's_potential_energy_over_the_mean_at_O_eV": -0.13, "atoms_within_3.5_Å_xyz": "O 0.00 0.00 0.00; Ga 1.67 -0.30 0.68; Ga -0.54 1.61 -0.73; In -1.58 -0.83 1.15; O -2.59 0.07 -0.52; O -0.05 -1.68 2.39; O 1.71 0.60 2.33; O 2.91 0.57 -0.42; O 0.90 2.66 -1.17; O -1.61 2.55 0.55; O -1.09 0.80 2.79; O 0.91 0.19 -2.98; O 2.69 -1.83 0.51"}, "cell's_gap_eV": {"r²SCAN": 2.15, "HSE06": 3.26, "DD-PBE0": 4.45, "HISS": 4.27, "HSE06, relaxed": 3.32}, "calculated_static_permittivity_in_the_correction": 11.8, "charges": [{"charge": "+2", "starting_structures": "29, of which 3 went to another place or bonding", "film's_change": {"furthest_move": "Ga by 1.25 Å", "move_over_0.5_Å": "2 Ga and 1 O", "bonds_broken": "1 Ga–O", "bonds_made": "3 Ga–O"}, "atoms_within_3.5_Å_xyz": "Ga -0.91 1.66 -0.82; O -2.18 0.21 -0.50; In -1.66 -0.91 1.29; O 0.73 2.33 -1.12; O -1.04 0.81 2.55; O -0.06 -1.68 2.37; O 1.67 0.62 2.38; Ga 2.76 -0.32 1.27; O 3.02 0.38 -0.46; O 0.98 0.06 -2.99; O -1.76 2.65 0.53; O -2.17 -2.63 0.11", "formation_energy_eV": {"r²SCAN": 5.99, "HSE06": 6.29, "DD-PBE0": 7.34, "HISS": 7.42, "HSE06, relaxed": 6.37}, "of_which_the_images'_correction_in_r²SCAN_eV": 0.48, "a_lower_form_one_hop_away": {"hop": "the vacancy moves", "barrier_in_r²SCAN_eV": 0.21, "formation_energy_eV": {"r²SCAN": 3.84, "HSE06": 4.1, "DD-PBE0": 5.16, "HISS": 5.18, "HSE06, relaxed": 4.18}}}, {"charge": "+1", "starting_structures": "4, of which 1 gave electrons to the conduction band", "trapped_electrons": {"of_the_highest_filled_level": "Ga with 3 O has 31% (and gains 0.49 e), In with 5 O has 9% (and gains 0.17 e)", "closest_of_those_metals": "Ga–In at 3.24 Å, against 3.33 in the perfect film"}, "film's_change": {"furthest_move": "O by 0.40 Å", "bonds_made": "1 Ga–O"}, "trapped_electrons'_Kohn–Sham_level_eV": {"r²SCAN": -1.45, "HSE06": -2.07, "DD-PBE0": -3.13, "HISS": -2.72, "HSE06, relaxed": -2.06}, "formation_energy_eV": {"r²SCAN": 5.38, "HSE06": 5.54, "DD-PBE0": 6.15, "HISS": 6.44, "HSE06, relaxed": 5.58}, "of_which_the_images'_correction_in_r²SCAN_eV": 0.13}, {"charge": "0", "starting_structures": "26", "trapped_electrons": {"of_the_highest_filled_level": "Ga with 3 O has 21% (and gains 0.70 e), Ga with 3 O has 15% (and gains 0.50 e)", "closest_of_those_metals": "Ga–Ga at 2.66 Å, against 3.25 in the perfect film"}, "film's_change": {"furthest_move": "Ga by 0.60 Å", "move_over_0.5_Å": "1 Ga and 1 O", "bonds_broken": "1 Ga–O", "bonds_made": "1 Ga–O"}, "atoms_within_3.5_Å_xyz": "Ga 1.40 -0.02 0.46; Ga -0.43 1.53 -0.69; In -1.59 -0.88 1.23; O -2.46 0.02 -0.49; O 1.63 0.65 2.26; O -0.04 -1.73 2.41; O 2.51 -1.56 0.42; O 2.87 0.75 -0.47; O -1.57 2.53 0.55; O -1.09 0.77 2.72; O 0.87 0.15 -2.93; O 0.91 2.73 -1.19; O -1.45 2.22 -2.15; O -2.23 -2.68 0.15", "trapped_electrons'_Kohn–Sham_level_eV": {"r²SCAN": -1.75, "HSE06": -2.47, "DD-PBE0": -3.54, "HISS": -3.15, "HSE06, relaxed": -2.5}, "formation_energy_eV": {"r²SCAN": 4.28, "HSE06": 4.12, "DD-PBE0": 4.23, "HISS": 4.59, "HSE06, relaxed": 4.11}, "a_lower_form_one_hop_away": {"hop": "the vacancy moves", "barrier_in_r²SCAN_eV": 1.55, "formation_energy_eV": {"r²SCAN": 4.11, "HSE06": 3.98, "DD-PBE0": 4.09, "HISS": 4.43, "HSE06, relaxed": 3.98}}}], "level_(+2/0)_from_the_conduction_edge_eV": {"r²SCAN": -0.85, "HSE06": -1.09, "DD-PBE0": -1.56, "HISS": -1.41, "HSE06, relaxed": -1.13}, "that_level_with_the_lower_forms_one_hop_away_eV": {"r²SCAN": 0.14, "HSE06": -0.06, "DD-PBE0": -0.53, "HISS": -0.38, "HSE06, relaxed": -0.1}, "stable_charge_at_the_conduction_edge,_before_any_hop": {"r²SCAN": "0", "HSE06": "0", "DD-PBE0": "0", "HISS": "0", "HSE06, relaxed": "0"}, "those_methods_agree_on_it": true, "levels_with_every_charge_at_the_chosen_site_eV": {"(+2/+1)": {"r²SCAN": -0.61, "HSE06": -0.75, "DD-PBE0": -1.18, "HISS": -0.98, "HSE06, relaxed": -0.79}, "(+1/0)": {"r²SCAN": -1.09, "HSE06": -1.43, "DD-PBE0": -1.93, "HISS": -1.85, "HSE06, relaxed": -1.47}}, "correlation_energy_U_there,_the_second_electron's_level_less_the_first's_eV": {"r²SCAN": -0.48, "HSE06": -0.68, "DD-PBE0": -0.75, "HISS": -0.87, "HSE06, relaxed": -0.67}, "notes": ["In r²SCAN, the other charge is the stable one after that hop."], "note_on_the_runs": "A run of rough relaxations has up to four, with the time of all and the steps of the longest.", "run_times": ["rough r²SCAN relaxations of a search, in our DFT code, 16 runs (179 to 180 atoms): 43 to 494 s each on 8 vCPUs (AMD EPYC).", "relaxations with a learned potential, and not DFT, 2 runs (179 atoms): 4 s each on one shared H100.", "rough r²SCAN relaxations of a search, in our DFT code, 7 runs (179 to 180 atoms): 87 to 325 s each on 4 vCPUs (AMD EPYC, Intel Xeon).", "r²SCAN relaxation and single point, in our DFT code, 5 runs (179 to 180 atoms): 199 to 1,204 s each on 8 vCPUs (AMD EPYC, Intel Xeon).", "single points in HSE06, DD-PBE0, HISS, with the search for lower states, in our DFT code, 4 runs (179 to 180 atoms): 40 to 107 s each on one H100.", "HSE06 relaxation and single point, in our DFT code, 4 runs (179 to 180 atoms): 22 to 51 s each on one H100.", "the molecule O₂ in each method, in our DFT code (2 atoms): 52 s on one H200.", "r²SCAN force constants by finite differences, in our DFT code (180 atoms): 686 s on 8 vCPUs (Intel Xeon).", "single points in r²SCAN, HSE06, DD-PBE0, HISS, with the search for lower states, in our DFT code (180 atoms): 133 s on one H100.", "single points in HSE06, with the search for lower states, in our DFT code (180 atoms): 40 s on one H100."]}